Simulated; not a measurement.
{"material": "amorphous Hf₀.₉B₀.₁O₁.₉₅ on monolayer MoS₂", "family": "amorphous insulators on monolayer channels", "design": {"channel": "MoS2", "host": "Hf", "guest": "B", "share": 0.1, "nitrogen": 0}, "what": "one cell of amorphous Hf₀.₉B₀.₁O₁.₉₅", "formula": "Hf31B4O68", "method": "Quenched from the melt with the learned potential PET-MAD, which also gave the vibrations, and relaxed with its cell in r²SCAN (our DFT code). The gap with vibrations is from one snapshot, so its difference from the gap at rest is noisy. A gap is at Γ. It passes over one filled level for every 20 anions, and up to as many empty ones that are spread over fewer than ten atoms. The optical permittivity is from r²SCAN in VASP.", "check_against_measurements": {"summary": "This method failed its check, against 20 barriers for holes by photoemission on MoS₂ and WS₂ of one or more layers. A change of insulator was 1.31 eV off (root mean square), where 0.5 was allowed and predicting no change gives 1.28. The values were 1.0 eV off, and the worst, one each of TiO₂ and ZnO, 2.5 eV. Three changes of channel on silica were 0.95 eV off, against 0.57. Six conduction edges by internal photoemission were from 0.4 eV too low to 1.4 eV too high. These figures are from before hydrogen was tethered to the anions in the melt. The channel's gap, which the barrier for electrons subtracts, is unchecked, as are the density, the permittivity and the bonds.", "properties": {}}, "caveats": ["By our own rule, a cell is partly crystallised if its cations' strongest Bragg peak is over half a perfect crystal's. Glassy ones have 0.15 to 0.4 of it, and some lie between.", "The hybrid's gaps of these glasses can miss those of real films by about 2 eV either way. Silica's is 9.9 eV against a measured 8.9 (Afanas'ev and Stesmans, 2000)."], "quench_ps": 14.1, "partly_crystallised": false, "density_g_cm3": 8.607, "optical_permittivity_zz": 4.074, "gap_ev": {"r2scan": 4.746, "hse06": 5.671, "dielectric_dependent_pbe0": 6.389, "dielectric_dependent_pbe0_with_vibrations": 6.387}, "cations": {"B": {"anions_around": 3.5, "median_bond_angstrom": 1.414}, "Hf": {"anions_around": 6.677, "median_bond_angstrom": 2.119}}, "largest_force_left_ev_angstrom": 0.053, "structure_from_learned_potential": {"lattice_angstrom": [[10.894, 0.0, 0.0], [0.0, 10.894, 0.0], [0.0, 0.0, 10.894]], "sites_fractional": [["O", 0.3461, 0.4904, 0.3939], ["O", 0.0659, 0.9754, 0.2486], ["O", 0.3526, 0.5307, 0.8625], ["Hf", 0.0946, 0.1202, 0.3626], ["O", 0.1802, 0.2719, 0.4513], ["O", 0.0225, 0.2194, 0.2211], ["Hf", 0.0496, 0.8432, 0.9209], ["O", 0.2992, 0.0383, 0.7165], ["O", 0.3885, 0.1896, 0.574], ["Hf", 0.2577, 0.0651, 0.8973], ["O", 0.8147, 0.0524, 0.2108], ["O", 0.4052, 0.7413, 0.5351], ["O", 0.8584, 0.5581, 0.4514], ["B", 0.0593, 0.6997, 0.5978], ["O", 0.591, 0.0082, 0.3758], ["Hf", 0.5434, 0.6543, 0.1451], ["O", 0.5249, 0.5595, 0.7216], ["Hf", 0.4994, 0.0918, 0.7006], ["O", 0.3592, 0.7413, 0.1405], ["Hf", 0.3834, 0.1714, 0.1475], ["Hf", 0.5243, 0.8366, 0.4207], ["O", 0.6855, 0.0705, 0.6395], ["Hf", 0.2843, 0.5952, 0.2445], ["O", 0.7491, 0.2421, 0.403], ["O", 0.5198, 0.9085, 0.7845], ["Hf", 0.3004, 0.7131, 0.954], ["O", 0.6996, 0.6133, 0.043], ["O", 0.9486, 0.9052, 0.7825], ["O", 0.1146, 0.4939, 0.3127], ["O", 0.4561, 0.3003, 0.0292], ["Hf", 0.8026, 0.7721, 0.0831], ["O", 0.8099, 0.3518, 0.6331], ["Hf", 0.3125, 0.849, 0.6618], ["O", 0.7028, 0.3893, 0.9083], ["Hf", 0.7804, 0.964, 0.7813], ["O", 0.6152, 0.4461, 0.5224], ["O", 0.1291, 0.4196, 0.8761], ["Hf", 0.2083, 0.4474, 0.5099], ["B", 0.3908, 0.5722, 0.7432], ["O", 0.6865, 0.0615, 0.9145], ["B", 0.1872, 0.3445, 0.7972], ["Hf", 0.5943, 0.7325, 0.7931], ["Hf", 0.3099, 0.4109, 0.9964], ["Hf", 0.0556, 0.3941, 0.1613], ["O", 0.9662, 0.7615, 0.5095], ["Hf", 0.1919, 0.1613, 0.6174], ["O", 0.701, 0.274, 0.119], ["O", 0.2646, 0.0987, 0.2731], ["Hf", 0.6091, 0.2279, 0.9538], ["Hf", 0.5516, 0.9409, 0.9849], ["Hf", 0.998, 0.5623, 0.8606], ["Hf", 0.8211, 0.1838, 0.5752], ["O", 0.4168, 0.52, 0.1156], ["O", 0.3781, 0.9046, 0.3282], ["O", 0.5582, 0.088, 0.1079], ["O", 0.1614, 0.7902, 0.0645], ["O", 0.5719, 0.2612, 0.7607], ["O", 0.7055, 0.8335, 0.9123], ["O", 0.1073, 0.5962, 0.5236], ["O", 0.2524, 0.8752, 0.8598], ["O", 0.277, 0.2698, 0.8465], ["O", 0.8922, 0.7106, 0.2292], ["O", 0.3825, 0.7081, 0.7624], ["O", 0.1892, 0.5267, 0.093], ["O", 0.7212, 0.8232, 0.6747], ["O", 0.8828, 0.422, 0.2415], ["Hf", 0.0056, 0.6554, 0.3572], ["O", 0.9088, 0.9127, 0.0321], ["O", 0.6284, 0.8294, 0.1451], ["O", 0.2275, 0.2855, 0.109], ["O", 0.9917, 0.1379, 0.5206], ["O", 0.9753, 0.6405, 0.6893], ["O", 0.3452, 0.997, 0.0669], ["O", 0.2133, 0.0307, 0.4889], ["O", 0.339, 0.5202, 0.6302], ["O", 0.1513, 0.7822, 0.6343], ["O", 0.4532, 0.0976, 0.8907], ["O", 0.4954, 0.7435, 0.9619], ["O", 0.1151, 0.0141, 0.0012], ["O", 0.0936, 0.1325, 0.7864], ["O", 0.9429, 0.453, 0.0189], ["Hf", 0.9646, 0.0725, 0.1068], ["Hf", 0.7672, 0.444, 0.0882], ["O", 0.4787, 0.6672, 0.3233], ["O", 0.7449, 0.5945, 0.7429], ["O", 0.878, 0.1367, 0.7531], ["O", 0.1378, 0.6697, 0.8666], ["Hf", 0.7469, 0.4323, 0.3819], ["O", 0.1628, 0.3464, 0.6724], ["Hf", 0.6651, 0.4204, 0.722], ["Hf", 0.4818, 0.5737, 0.499], ["Hf", 0.6675, 0.1344, 0.2611], ["B", 0.9752, 0.1502, 0.8337], ["O", 0.924, 0.6967, 0.9555], ["O", 0.4547, 0.9589, 0.5579], ["O", 0.172, 0.7338, 0.304], ["O", 0.6415, 0.6975, 0.4913], ["Hf", 0.3954, 0.0803, 0.4178], ["O", 0.4763, 0.2069, 0.3007], ["O", 0.9493, 0.1777, 0.9525], ["Hf", 0.8088, 0.6824, 0.5894], ["Hf", 0.2352, 0.8945, 0.2016], ["O", 0.6538, 0.5036, 0.2436]]}, "structure_after_r2scan": {"lattice_angstrom": [[10.764, 0.12, -0.043], [0.12, 10.999, 0.103], [-0.043, 0.103, 10.862]], "sites_fractional": [["O", 0.3488, 0.49, 0.3948], ["O", 0.0646, 0.975, 0.2507], ["O", 0.3549, 0.5264, 0.8596], ["Hf", 0.0927, 0.1194, 0.3592], ["O", 0.1735, 0.273, 0.4485], ["O", 0.021, 0.2183, 0.2148], ["Hf", 0.0489, 0.8443, 0.9197], ["O", 0.2956, 0.0418, 0.7148], ["O", 0.3888, 0.191, 0.5702], ["Hf", 0.2561, 0.0641, 0.8963], ["O", 0.816, 0.0483, 0.218], ["O", 0.4161, 0.7449, 0.5425], ["O", 0.8638, 0.5549, 0.4536], ["B", 0.0645, 0.7017, 0.5965], ["O", 0.5896, 0.0099, 0.3761], ["Hf", 0.5451, 0.6552, 0.148], ["O", 0.53, 0.5612, 0.7228], ["Hf", 0.497, 0.0949, 0.6995], ["O", 0.3591, 0.7435, 0.1421], ["Hf", 0.383, 0.1714, 0.1458], ["Hf", 0.527, 0.8382, 0.4213], ["O", 0.6829, 0.0669, 0.6374], ["Hf", 0.2848, 0.5959, 0.2444], ["O", 0.7482, 0.2425, 0.4036], ["O", 0.5117, 0.9082, 0.7854], ["Hf", 0.3, 0.7099, 0.9563], ["O", 0.7025, 0.6136, 0.0455], ["O", 0.948, 0.9038, 0.7763], ["O", 0.116, 0.4955, 0.3143], ["O", 0.4574, 0.3008, 0.0288], ["Hf", 0.803, 0.7731, 0.0809], ["O", 0.8139, 0.3469, 0.6316], ["Hf", 0.3149, 0.8529, 0.6628], ["O", 0.7011, 0.3878, 0.9105], ["Hf", 0.7762, 0.9591, 0.7799], ["O", 0.6181, 0.4473, 0.5247], ["O", 0.1284, 0.423, 0.872], ["Hf", 0.2097, 0.4453, 0.5084], ["B", 0.3925, 0.572, 0.7421], ["O", 0.6833, 0.057, 0.913], ["B", 0.1867, 0.3431, 0.798], ["Hf", 0.5905, 0.7328, 0.7948], ["Hf", 0.31, 0.4135, 0.9964], ["Hf", 0.0574, 0.3956, 0.1634], ["O", 0.9654, 0.7621, 0.5071], ["Hf", 0.1794, 0.1605, 0.6147], ["O", 0.7042, 0.2707, 0.1198], ["O", 0.2628, 0.0994, 0.2697], ["Hf", 0.6112, 0.2254, 0.9536], ["Hf", 0.5465, 0.941, 0.9868], ["Hf", 0.9958, 0.5666, 0.86], ["Hf", 0.8187, 0.1812, 0.5763], ["O", 0.4173, 0.5273, 0.1087], ["O", 0.377, 0.9045, 0.3294], ["O", 0.56, 0.0887, 0.1077], ["O", 0.1597, 0.7897, 0.0649], ["O", 0.5761, 0.2601, 0.7593], ["O", 0.7027, 0.8315, 0.911], ["O", 0.114, 0.5983, 0.5241], ["O", 0.2511, 0.8756, 0.8594], ["O", 0.273, 0.2663, 0.8545], ["O", 0.891, 0.7103, 0.2293], ["O", 0.3809, 0.706, 0.7641], ["O", 0.188, 0.5295, 0.0923], ["O", 0.7162, 0.8174, 0.6748], ["O", 0.8836, 0.4187, 0.2438], ["Hf", 0.0075, 0.6566, 0.3586], ["O", 0.9043, 0.9163, 0.0279], ["O", 0.6267, 0.8288, 0.1463], ["O", 0.2281, 0.2922, 0.1141], ["O", 0.9931, 0.136, 0.5244], ["O", 0.982, 0.6435, 0.6883], ["O", 0.3495, 0.9944, 0.0657], ["O", 0.2147, 0.0331, 0.4875], ["O", 0.3418, 0.5217, 0.6294], ["O", 0.1551, 0.7846, 0.6301], ["O", 0.4507, 0.0998, 0.8904], ["O", 0.4945, 0.7431, 0.9637], ["O", 0.1159, 0.0142, 0.006], ["O", 0.0883, 0.1346, 0.788], ["O", 0.9424, 0.4551, 0.02], ["Hf", 0.9608, 0.0715, 0.1063], ["Hf", 0.766, 0.4415, 0.0884], ["O", 0.4757, 0.6671, 0.3252], ["O", 0.7586, 0.585, 0.7442], ["O", 0.8712, 0.1324, 0.7553], ["O", 0.1371, 0.6713, 0.8674], ["Hf", 0.7512, 0.4324, 0.3843], ["O", 0.1669, 0.344, 0.6719], ["Hf", 0.6693, 0.4194, 0.7228], ["Hf", 0.4833, 0.5756, 0.4991], ["Hf", 0.6684, 0.1364, 0.2627], ["B", 0.9688, 0.151, 0.8351], ["O", 0.9239, 0.7009, 0.955], ["O", 0.4559, 0.9608, 0.5582], ["O", 0.1732, 0.7338, 0.3035], ["O", 0.6474, 0.6949, 0.4835], ["Hf", 0.3954, 0.0817, 0.4177], ["O", 0.4744, 0.2083, 0.2979], ["O", 0.9428, 0.1801, 0.9528], ["Hf", 0.8114, 0.6798, 0.5891], ["Hf", 0.235, 0.8944, 0.1994], ["O", 0.6519, 0.5005, 0.2449]]}, "run_times": ["r²SCAN and HSE06 on the channel in our DFT code, 2 runs (3 to 12 atoms): 8 to 30 s each on 16 vCPUs (AMD EPYC, Intel Xeon).", "melt, quench and vibrations of the glass with PET-MAD, 6 runs (103 atoms): 1,745 to 2,161 s each on 4 vCPUs (AMD EPYC).", "r²SCAN relaxation of the glass in our DFT code, 6 runs (103 atoms): 133 to 695 s each on 16 vCPUs (AMD EPYC, Intel Xeon).", "levels of the glass in our DFT code, once with HSE06 and twice with dielectric-dependent PBE0, 6 runs (103 atoms): 471 to 980 s each on 16 vCPUs (AMD EPYC).", "melt and quench of the film with PET-MAD, 16 runs (124 atoms): 748 to 2,413 s each on 4 vCPUs (AMD EPYC, Intel Xeon).", "relaxation of the sheet on the film with PET-MAD and D3, 16 runs (160 atoms): 231 to 644 s each on 4 vCPUs (AMD EPYC, Intel Xeon).", "r²SCAN+rVV10 relaxation of the stack in our DFT code, 15 runs (160 atoms): 90 to 228 s each on 16 vCPUs (AMD EPYC, Intel Xeon).", "r²SCAN+rVV10 relaxation of the stack in our DFT code, with no result as it stopped with an error, 2 runs: 203 s each on 16 vCPUs (Intel Xeon)."]}